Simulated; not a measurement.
{"formula": "Rb2KScF6", "space_group": "P2_1/c", "property": "phonon spectrum", "method": {"name": "harmonic phonons by finite displacements in r²SCAN", "program": "The DFT code for the forces and phonopy 4.13 for the interpolation, with our own scripts for the force constants and sums", "known_error": "In our tests of r²SCAN on insulators without moments, the highest optical frequency at Γ, without any longitudinal shift, was typically 1.3% from the measured one (91 crystals) and the entropy at 298 K 1.2% (62), with nine in ten within about 6 and 4%, but one soft polar mode was 30% too low."}, "notes": ["The force constants are from frozen waves at 8 distinct wavevectors, on a superlattice that is at least 12 Å across.", "The LO–TO splitting is from Born charges and ε∞ found by perturbation theory with r²SCAN.", "The optical frequencies at Γ are without the shift of the longitudinal modes.", "The sums over the modes are given whether or not the crystal survives to each temperature, and leave out anharmonicity and thermal expansion.", "An instability between the calculated wavevectors could be missed, as could a weak one to a uniform strain.", "The Debye temperature is that of a Debye spectrum with the same mean frequency, and can lie far from the usual one, which rests on the sound waves.", "The dispersion's lines are in the reciprocal axes of the conventional cell, and run from Γ up to the wave that doubles the primitive cell. A point with * is interpolated, which is least sure for the lowest branches, and can make a real mode imaginary. At ζ = 0 the longitudinal modes have their shift for that direction.", "Wavevectors q are in the reciprocal axes of the conventional cell.", "The remaining notes are on the crystal's structure and ground state.", "The gap of a halide in r²SCAN is typically 25 to 35% too narrow, by our tests."], "caution": "Some of these results are doubtful; see the notes after them.", "structure": {"cell": {"a": 6.345, "b": 6.39, "c": 10.987, "beta": 125.09}, "sites": [["Rb", "4e", 0.2567, 0.0318, 0.7501], ["K", "2a", 0, 0, 0], ["Sc", "2d", 0.5, 0, 0.5], ["F", "4e", 0.2155, 0.0193, 0.2808], ["F", "4e", 0.2785, 0.6863, 0.0318], ["F", "4e", 0.355, 0.2457, 0.0375]], "relaxed_in": "r²SCAN", "starting_structure": "a measured one from the Crystallography Open Database"}, "values": {"has_imaginary_modes": null, "highest_frequency_cm-1": 542, "optical_frequencies_at_gamma_cm-1": [45, 49, 50, 53, 62, 64, 65, 65, 70, 70, 75, 79, 87, 89, 91, 92, 93, 93, 100, 117, 126, 127, 132, 133, 137, 137, 147, 166, 167, 171, 172, 177, 184, 207, 221, 226, 231, 231, 249, 254, 259, 261, 262, 267, 287, 388, 390, 392, 427, 454, 454, 458, 462, 462, 489, 501, 503], "highest_longitudinal_frequency_at_gamma_cm-1": 542, "frequencies_at_zone_boundary_cm-1": {"q = (1/2, 0, 0)": [15, 28, 41, 44, 44, 52, 54, 54, 58, 65, 67, 68, 71, 73, 84, 88, 89, 94, 105, 114, 118, 118, 119, 122, 138, 141, 149, 152, 152, 154, 162, 167, 168, 168, 175, 176, 213, 213, 227, 231, 247, 250, 252, 255, 255, 255, 273, 274, 391, 391, 395, 396, 452, 453, 457, 461, 503, 503, 530, 532], "q = (0, 1/2, 1/2)": [20, 20, 45, 45, 50, 50, 52, 52, 56, 56, 68, 68, 78, 78, 96, 96, 97, 97, 103, 103, 114, 114, 125, 125, 142, 142, 152, 152, 158, 158, 161, 161, 166, 166, 172, 172, 220, 220, 227, 227, 249, 249, 252, 252, 255, 255, 268, 268, 392, 392, 395, 395, 455, 455, 457, 457, 503, 503, 532, 532], "q = (1/2, 1/2, 0)": [27, 27, 35, 35, 53, 53, 53, 53, 61, 61, 63, 63, 81, 81, 92, 92, 93, 93, 95, 95, 104, 104, 122, 122, 132, 132, 143, 143, 152, 152, 162, 162, 174, 174, 180, 180, 210, 210, 231, 231, 234, 234, 254, 254, 275, 275, 282, 282, 394, 394, 408, 408, 468, 468, 474, 474, 485, 485, 502, 502], "q = (0, 1/2, 0)": [29, 29, 45, 45, 50, 50, 53, 53, 60, 60, 62, 62, 82, 82, 87, 87, 94, 94, 102, 102, 107, 107, 124, 124, 140, 140, 147, 147, 156, 156, 162, 162, 168, 168, 177, 177, 222, 222, 226, 226, 235, 235, 254, 254, 267, 267, 272, 272, 392, 392, 398, 398, 456, 456, 468, 468, 502, 502, 517, 517], "q = (0, 0, 1/2)": [31, 31, 35, 35, 47, 47, 57, 57, 60, 60, 72, 72, 77, 77, 83, 83, 87, 87, 92, 92, 109, 109, 129, 129, 133, 133, 137, 137, 155, 155, 170, 170, 171, 171, 178, 178, 216, 216, 228, 228, 240, 240, 258, 258, 264, 264, 272, 272, 389, 389, 401, 401, 455, 455, 460, 460, 503, 503, 524, 524], "q = (1/2, 1/2, 1/2)": [36, 36, 38, 38, 50, 50, 54, 54, 58, 58, 65, 65, 76, 76, 83, 83, 88, 88, 98, 98, 102, 102, 129, 129, 130, 130, 135, 135, 146, 146, 164, 164, 173, 173, 182, 182, 207, 207, 224, 224, 250, 250, 263, 263, 265, 265, 287, 287, 391, 391, 425, 425, 459, 459, 464, 464, 486, 486, 501, 501], "q = (1/2, 0, 1/2)": [38, 38, 41, 41, 48, 48, 56, 56, 59, 59, 62, 62, 78, 78, 81, 81, 86, 86, 102, 102, 114, 114, 123, 123, 136, 136, 148, 148, 154, 154, 160, 160, 170, 170, 179, 179, 215, 215, 234, 234, 235, 235, 249, 249, 272, 272, 275, 275, 391, 391, 399, 399, 453, 453, 468, 468, 503, 503, 518, 518]}, "dispersion_cm-1": {"(ζ, 0, 0)": {"ζ = 0": [0, 0, 0, 45, 49, 50, 53, 62, 64, 65, 65, 70, 73, 75, 79, 87, 90, 91, 92, 93, 100, 110, 117, 126, 127, 132, 133, 137, 137, 152, 166, 167, 171, 177, 182, 205, 207, 221, 226, 231, 231, 249, 254, 260, 261, 267, 269, 287, 388, 390, 392, 427, 454, 454, 462, 462, 489, 501, 503, 540], "ζ = 1/4*": [25, 34, 42, 42, 47, 49, 53, 56, 60, 60, 65, 67, 79, 81, 81, 84, 91, 92, 93, 101, 101, 110, 123, 126, 133, 136, 139, 142, 144, 154, 163, 167, 171, 177, 177, 193, 211, 219, 227, 230, 240, 243, 253, 255, 258, 269, 271, 280, 389, 391, 393, 405, 453, 454, 462, 465, 503, 504, 511, 535], "ζ = 1/2": [15, 28, 41, 44, 44, 52, 54, 54, 58, 65, 67, 68, 71, 73, 84, 88, 89, 94, 105, 114, 118, 118, 119, 122, 138, 141, 149, 152, 152, 154, 162, 167, 168, 168, 175, 176, 213, 213, 227, 231, 247, 250, 252, 255, 255, 255, 273, 274, 391, 391, 395, 396, 452, 453, 457, 461, 503, 503, 530, 532]}, "(0, ζ, 0)": {"ζ = 0": [0, 0, 0, 45, 49, 50, 53, 62, 64, 65, 67, 70, 70, 75, 79, 87, 89, 91, 93, 93, 98, 111, 117, 126, 129, 132, 134, 137, 142, 147, 166, 167, 172, 174, 184, 206, 207, 221, 226, 231, 231, 249, 259, 260, 261, 262, 267, 287, 388, 390, 392, 427, 454, 458, 461, 463, 489, 501, 503, 538], "ζ = 1/4*": [24, 28, 38, 46, 46, 51, 52, 53, 56, 64, 67, 70, 79, 81, 84, 85, 87, 91, 94, 99, 104, 105, 121, 128, 133, 134, 138, 142, 145, 150, 164, 166, 171, 174, 182, 192, 214, 222, 228, 229, 232, 239, 257, 260, 262, 264, 268, 283, 390, 391, 393, 410, 455, 459, 461, 481, 486, 502, 503, 533], "ζ = 1/2": [29, 29, 45, 45, 50, 50, 53, 53, 60, 60, 62, 62, 82, 82, 87, 87, 94, 94, 102, 102, 107, 107, 124, 124, 140, 140, 147, 147, 156, 156, 162, 162, 168, 168, 177, 177, 222, 222, 226, 226, 235, 235, 254, 254, 267, 267, 272, 272, 392, 392, 398, 398, 456, 456, 468, 468, 502, 502, 517, 517]}, "(0, 0, ζ)": {"ζ = 0": [0, 0, 0, 45, 49, 50, 53, 63, 64, 65, 65, 70, 74, 75, 79, 87, 91, 92, 93, 93, 100, 107, 117, 126, 127, 133, 135, 137, 137, 149, 166, 171, 172, 177, 178, 205, 207, 221, 226, 231, 231, 249, 254, 261, 261, 267, 267, 287, 388, 390, 392, 427, 454, 454, 460, 462, 489, 501, 503, 542], "ζ = 1/4*": [17, 18, 37, 43, 46, 48, 49, 60, 61, 62, 68, 71, 74, 77, 80, 86, 88, 90, 93, 94, 105, 117, 119, 125, 129, 135, 136, 137, 139, 150, 167, 170, 171, 177, 177, 196, 210, 221, 225, 231, 234, 247, 255, 260, 261, 266, 268, 282, 388, 390, 394, 416, 454, 455, 460, 461, 501, 503, 504, 538], "ζ = 1/2": [31, 31, 35, 35, 47, 47, 57, 57, 60, 60, 72, 72, 77, 77, 83, 83, 87, 87, 92, 92, 109, 109, 129, 129, 133, 133, 137, 137, 155, 155, 170, 170, 171, 171, 178, 178, 216, 216, 228, 228, 240, 240, 258, 258, 264, 264, 272, 272, 389, 389, 401, 401, 455, 455, 460, 460, 503, 503, 524, 524]}}, "density_of_states": {"bin_width_cm-1": 40, "percent_of_modes": [4, 18, 14, 13, 10, 9, 10, 1, 0, 5, 2, 7, 5, 1]}, "mean_frequency_cm-1": 201, "mean_frequency_by_element_cm-1": {"Rb": 72, "K": 160, "Sc": 315, "F": 232}, "debye_temperature_of_the_mean_frequency_K": 386, "widest_gap_cm-1": 101, "branch_groups": [{"branches": 48, "range_cm-1": [0, 287], "kinetic_energy_percent": {"F": 56, "Rb": 25, "K": 12}}, {"branches": 4, "range_cm-1": [388, 427], "kinetic_energy_percent": {"F": 98}}, {"branches": 8, "range_cm-1": [452, 542], "kinetic_energy_percent": {"F": 66, "Sc": 34}}], "zero_point_energy_meV_per_atom": 37.4, "vibrational_free_energy_meV_per_atom": {"50 K": 36, "100 K": 31, "200 K": 11, "298 K": -20, "600 K": -155, "1000 K": -392}, "vibrational_entropy_J_per_K_mol_atoms": {"50 K": 5.5, "100 K": 13.4, "200 K": 25.6, "298 K": 34.1, "600 K": 50.5, "1000 K": 63.1}, "isochoric_heat_capacity_J_per_K_mol_atoms": {"50 K": 8.3, "100 K": 14.6, "200 K": 20.3, "298 K": 22.4, "600 K": 24.2, "1000 K": 24.7}, "isochoric_specific_heat_at_298_K_J_per_g_K": 0.608, "mean_on_site_force_constant_N_per_m": {"Rb": 33, "K": 66, "Sc": 333, "F": 84}, "rms_displacement_along_one_axis_at_298_K_Å": null, "rms_displacement_along_one_axis_at_0_K_Å": null, "rms_displacement_by_axis_at_298_K_Å": null}, "measured": ["Measured on KRb2ScF6 (Fm-3m): highest zone-centre phonon 505 cm⁻¹ (295 K, Raman scattering)."], "ground_state": {"method": "r²SCAN", "program": "dft", "energy_above_hull_meV_per_atom": 0, "magnetic_order": "none"}, "notes_on_the_results": {"notes": ["The zone's boundary is listed only where a wave doubles the cell. The softest mode there has 54% of its kinetic energy on F and 39% on Rb. F moves furthest.", "A mode at Γ or on the zone's boundary is too soft, beside the calculation's noise, to be sure of its frequency or that it's real, so the displacements are unsettled and may be far off, and the sums at 50 to 200 K are less sure than the rest."]}, "run_times": {"this_property": ["r²SCAN single point, 37 runs (20 atoms, 32 k-points): 11 to 15 s each on 4 vCPUs (AMD EPYC), summing to 8.1 min.", "r²SCAN single point, 108 runs (40 atoms, 16 k-points): 9 to 44 s each on 16 vCPUs, summing to 29 min.", "r²SCAN DFPT permittivity and Born charges with their ground state (20 atoms, 24 k-points, further k-points of its own for the field's response): 15 s on 16 vCPUs (AMD EPYC).", "phonopy, phonon spectrum and thermal properties from given force constants (20 atoms): 4 s on 4 vCPUs (AMD EPYC).", "phonopy, phonon density of states from given force constants (20 atoms): 3 s on 4 vCPUs (AMD EPYC).", "phonopy, phonon dispersion from given force constants (20 atoms): 1 s on 4 vCPUs (AMD EPYC).", "Together these used 8.4 vCPU-hours."]}}